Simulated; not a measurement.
{"formula": "Sc2PtCuGa4", "space_group": "Amm2", "property": "orbital make-up of the electronic states", "method": {"name": "r²SCAN, with Löwdin's projections of the states", "program": "our DFT code", "known_error": "In our tests on 61 crystals, our DFT code and VASP agreed within 0.05 eV on a centre and 1 point on a share nine times in ten, but another choice of orbitals often changes a share by 10 to 60% of itself, and typically moves a centre by 0.1 eV, or by 0.3 for an early metal's d and 0.7 for a metal's p."}, "notes": ["Our DFT code projects the states on free atoms' orbitals, made orthogonal by Löwdin's method, and our own script averages over energy, so counts and shares are approximate.", "A shell's centre is the mean energy of the middle 80% of its filled states, over all its element's atoms, and its marks are the means around their 10% and 90% points. Its count includes its share of the bonds, so a formally empty shell has one too.", "Energies are from the Fermi level, and states are counted down to −12 eV, or −17 for Sc 3d, Ga 4s and Ga 4p. A shell may have gaps between its marks, so its centre is a mean and needn't be a level. Weight in a distant band can pull a mark far out, and the centre too.", "Densities of states are of both spins, and are converged to about 5%, except beside narrow peaks and in dips. Those at the Fermi level are averaged over about 0.1 eV, so beside a steep edge they take in its tail.", "The rest of the states lies in shells that aren't named, such as most elements' outer s, or in no orbital, as between the atoms. Most metals' empty p shells aren't projected on, so their neighbours' counts and shares take in part of that weight.", "The d shell of Sc is wide enough to take in part of the neighbours' states, so its weight in the filled states and at the Fermi level can be too high.", "These states are calculated without spin–orbit coupling, which would split Pt 5d."], "values": {"filled_shells": {"Sc 3d": {"electrons_per_atom": 1.9, "centre_eV": -2.18, "lower_mark_eV": -6.3, "upper_mark_eV": -0.3}, "Pt 5d": {"electrons_per_atom": 8.9, "centre_eV": -4.2, "lower_mark_eV": -5.8, "upper_mark_eV": -2.4}, "Cu 3d": {"electrons_per_atom": 9.6, "centre_eV": -3.78, "lower_mark_eV": -4.5, "upper_mark_eV": -2.9}, "Ga 4s": {"electrons_per_atom": 1.1, "centre_eV": -7.17, "lower_mark_eV": -9.9, "upper_mark_eV": -2.4}, "Ga 4p": {"electrons_per_atom": 2.4, "centre_eV": -3.56, "lower_mark_eV": -8.0, "upper_mark_eV": -0.9}}, "states_at_the_fermi_level_per_eV_per_atom": 0.29, "mean_states_per_eV_per_atom_in_ranges_from_the_fermi_level": {"−1.5 to 0 eV": 0.43, "−0.3 to 0 eV": 0.28, "0 to 0.3 eV": 0.28, "0 to 1.5 eV": 0.45}, "shares_at_the_fermi_level_percent": {"Sc 3d": 53, "Ga 4p": 29, "Pt 5d": 5, "Cu 3d": 4, "Ga 4s": 3, "the rest": 6}, "states_at_the_fermi_level_per_eV_per_atom_of_its_element": {"Sc 3d": 0.61, "Pt 5d": 0.12, "Cu 3d": 0.084, "Ga 4s": 0.018, "Ga 4p": 0.17}}, "structure": {"cell": {"a": 6.433, "b": 4.174, "c": 9.735}, "sites": [["Sc", "2a", 0, 0, 0], ["Sc", "2b", 0.5, 0, 0.1639], ["Pt", "2a", 0, 0, 0.2863], ["Cu", "2b", 0.5, 0, 0.8799], ["Ga", "4c", 0.2068, 0, 0.712], ["Ga", "4c", 0.3045, 0, 0.4547]], "relaxed_in": "r²SCAN", "starting_structure": "a calculated one from the Open Quantum Materials Database"}, "ground_state": {"method": "r²SCAN", "program": "our DFT code", "energy_above_hull_meV_per_atom": 10, "magnetic_order": "none"}, "notes_on_the_results": {"notes": ["Within 1.5 eV of the Fermi level the density of states, per eV and atom and averaged over about 0.1 eV, is highest (0.86) at the upper end of that range. Within 1.5 eV of the Fermi level it is lowest (0.27) at −0.15 eV."]}, "run_times": {"this_property": ["Our DFT code, r²SCAN single point with density of states (8 atoms, 486 k-points, 2,890-point k-mesh for the density of states): 53 s on 16 vCPUs (AMD EPYC)."]}}